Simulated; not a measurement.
{"formula": "Cs2Pa(BO3)2", "space_group": "R-3m", "property": "magnetic ground state among collinear orders", "method": {"name": "r²SCAN", "program": "dft", "known_error": "On compounds of Ce, Yb and the actinides in our tests, it told rightly whether a magnet has a net moment or is an antiferromagnet in 29 of 41, and gave moments to 30 of 43 that have no magnetic order. Its competing phases and elements may have used any of our builds. Put on one zero, their energies agreed within 0.13 meV per atom in nine of ten, but about one magnetic run in fifty ended in another state."}, "notes": ["The moments are spins alone, and a site's is that within a sphere whose radius is about 0.4 of its atom's shortest bond.", "The values with spin–orbit coupling rest on a further run, with no atom moved and the spins started along c. All the others leave it out.", "Few compounds of Pa have been made, so a missing competing phase is likelier than usual.", "A partly filled 5f shell has several states in r²SCAN, and a calculation can end in one that is up to 0.1 eV per atom above the lowest, with another gap and another ranking of the magnetic orders.", "The moments on protactinium are the spins alone, without the orbital moment, which opposes the spin and is usually as large or larger. The real moments on protactinium, and their order, may be quite different, or they may vanish.", "r²SCAN puts the filled 5f levels of protactinium too high and the empty ones too low, so the real gap may be much wider than r²SCAN's, as it was by 1.5 to 2 eV in our tests of three dioxides.", "With spin–orbit coupling a gap in r²SCAN is usually too narrow, so it needn't be nearer the real one than the gap without.", "The nearest spins form triangles, whose three spins can't all be opposed. So a non-collinear order, which this search leaves out, may be lower."], "caution": "Some of these results are doubtful; see the notes after them.", "values": {"magnetic_order": "antiferromagnetic", "kind_of_order_is_decided_in_this_method": false, "net_moment_μB_per_formula_unit": 0.0, "site_moments_μB": {"Pa": [0.79, -0.79]}, "with_spin_orbit": {"sizes_of_spin_moments_μB": {"Pa": 0.74}}, "without_it_on_the_same_k_points": {"sizes_of_spin_moments_μB": {"Pa": 0.79}}, "list_of_orders": [{"order": "the ground state's order (spins opposed in 2/3 of the Pa–Pa pairs at 5.63 Å and 2/3 at 7.57 Å)", "energy_meV_per_magnetic_atom": -0.5}, {"order": "spins opposed in 2/3 of the Pa–Pa pairs at 5.63 Å and 1/3 at 7.57 Å", "energy_meV_per_magnetic_atom": -0.4}, {"order": "spins opposed in none of the Pa–Pa pairs at 5.63 Å and all at 7.57 Å", "energy_meV_per_magnetic_atom": -0.3}, {"order": "parallel spins", "energy_meV_per_magnetic_atom": 0}]}, "structure": {"cell": {"a": 5.626, "c": 20.528}, "sites": [["Cs", "6c", 0, 0, 0.2117], ["Pa", "3a", 0, 0, 0], ["B", "6c", 0, 0, 0.3965], ["O", "18h", 0.1419, 0.8581, 0.6029]], "relaxed_in": "r²SCAN", "starting_structure": "a calculated one from the Alexandria database"}, "ground_state": {"method": "r²SCAN", "program": "dft", "energy_above_hull_meV_per_atom": 8}, "notes_on_the_results": {"notes": ["By their coarse meshes of k-points, the list's energies can be several meV off.", "The lowest orders that were compared lie within 1 meV per magnetic atom of each other, so in this method the crystal would order only below about 10 K, if at all, unless other pairs of spins couple more strongly.", "The magnetic order is undecided, since the lowest states are too close to rank with confidence. One of them has a net moment of 1.0 μB per formula unit, and the values are for another. Spins are opposed in 2/3 of the Pa–Pa pairs at 5.63 Å and in 2/3 at 7.57 Å. The spins form alternating (012) layers, 4.4 Å apart.", "This is the lowest state found from five collinear starts. The list's distances and energies, per Pa, are from rougher runs with fewer k-points, on the structure relaxed from parallel spins. With the full k-points, and relaxed only where that promised a gain, this state lies 0.5 meV per Pa below parallel spins. Relaxing this order promised next to no gain, so its structure is the one to which the parallel start relaxed. The gap depends on the order: in r²SCAN and on the same k-points, another state, with a net moment of 1.0 μB per formula unit, has a gap that is 0.15 eV narrower. The list leaves out the state without moments, which lies at +540."]}}